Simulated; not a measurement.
{"formula": "Ti2Co2Pd", "space_group": "P4/mbm", "property": "magnetic ground state among collinear orders", "method": {"name": "r²SCAN", "program": "dft", "known_error": "On metals of V to Ni other than oxides and halides in our tests, it told rightly whether a magnet has a net moment or is an antiferromagnet in 82 of 96, made strong magnets' net moments 14% too large on average, and gave moments to 13 of 22 that have no magnetic order. Its competing phases and elements may have used any of our builds. Put on one zero, their energies agreed within 0.13 meV per atom in nine of ten, but about one magnetic run in fifty ended in another state."}, "notes": ["The moments are spins alone, and a site's is that within a sphere whose radius is about 0.4 of its atom's shortest bond.", "r²SCAN puts the magnetic metals Cr, Fe and Co too low in energy beside many of their compounds, so one that has been made can seem unstable, most of all where that element is among its competing phases.", "Plain r²SCAN's moments in the antiferromagnetic metals that we tested were about right where the measured ones are large, but 1 to 2 μB too high where those are about 2 μB or less. Plain r²SCAN also gives moments, small or large, to many metals that have no magnetic order."], "caution": "Some of these results are doubtful; see the notes after them.", "structure": {"cell": {"a": 6.768, "c": 2.958}, "sites": [["Ti", "4g", 0.1772, 0.6772, 0], ["Co", "4h", 0.378, 0.878, 0.5], ["Pd", "2b", 0, 0, 0.5]], "relaxed_in": "r²SCAN", "starting_structure": "a calculated one from the Alexandria database"}, "values": {"magnetic_order": "antiferromagnetic", "kind_of_order_is_decided_in_this_method": true, "net_moment_μB_per_formula_unit": 0.0, "site_moments_μB": {"Co": [1.06, -1.06]}, "list_of_orders": [{"order": "the ground state's order (spins opposed in none of the Co–Co pairs at 2.33 Å, none at 2.98 Å and 2/3 at 3.79 Å)", "energy_meV_per_magnetic_atom": -4.7}, {"order": "parallel spins", "energy_meV_per_magnetic_atom": 0}, {"order": "spins opposed in none of the Co–Co pairs at 2.33 Å, none at 2.98 Å and 1/3 at 3.79 Å", "energy_meV_per_magnetic_atom": 4.3}, {"order": "spins opposed in none of the Co–Co pairs at 2.33 Å, all at 2.98 Å and 1/3 at 3.79 Å", "energy_meV_per_magnetic_atom": 28}, {"order": "spins opposed in all of the Co–Co pairs at 2.33 Å, none at 2.98 Å and 2/3 at 3.79 Å (0.7 μB on Co)", "energy_meV_per_magnetic_atom": 77}]}, "ground_state": {"method": "r²SCAN", "program": "dft", "energy_above_hull_meV_per_atom": 126}, "notes_on_the_results": {"notes": ["By their coarse meshes of k-points, the list's energies can be several meV off.", "Spins are parallel out to 3.77 Å, and opposed in all of the Co–Co pairs at 3.80 Å and in all at 4.82 Å. The spins form (100) layers 1.7 Å apart, two up and two down.", "This is the lowest state found from 13 collinear starts. The list's distances and energies, per Co, are from rougher runs with fewer k-points, on the structure relaxed from parallel spins. With the two compared states relaxed and with the full k-points, this state lies 5.8 meV per Co below parallel spins. The list leaves out further states, from +40 up."]}}